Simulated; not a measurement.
{"formula": "BaCd(SeO4)2", "space_group": "R-3", "property": "orbital make-up of the electronic states", "method": {"name": "r²SCAN, with Löwdin's projections of the states", "program": "our DFT code", "known_error": "In our tests on 61 crystals, our DFT code and VASP agreed within 0.05 eV on a centre and 1 point on a share nine times in ten, but another choice of orbitals often changes a share by 10 to 60% of itself, and typically moves a centre by 0.1 eV, or by 0.3 for an early metal's d and 0.7 for a metal's p."}, "notes": ["Our DFT code projects the states on free atoms' orbitals, made orthogonal by Löwdin's method, and our own script averages over energy, so counts and shares are approximate.", "A shell's centre is the mean energy of the middle 80% of its filled states, over all its element's atoms, and its marks are the means around their 10% and 90% points. Its count includes its share of the bonds, so a formally empty shell has one too.", "What a shell has below the lowest energy that is counted, as in the 2s bands of N, O and F, is left out, so its count can be short.", "In our tests against measurement (in arXiv:1505.05245 and arXiv:2007.11150), r²SCAN put the d states of Zn and Cd 1.6 to 3.2 eV too high.", "Energies are from the valence-band top, and states are counted down to −12 eV, or −17 for Ba 5p and Cd 4d. A shell may have gaps between its marks, so its centre is a mean and needn't be a level. Weight in a distant band can pull a mark far out, and the centre too.", "The shares of the highest filled and the lowest empty state are means over any states that are degenerate with them. Those within 0.3 eV can differ, since a flatter band nearby can outweigh that state.", "The empty d shell of Ba is projected on for the shares, and not for the counts.", "The d shell of Ba is wide enough to take in part of the neighbours' states, so its weight in the filled states can be too high.", "These states are calculated without spin–orbit coupling, which would split Ba 5p and Se 4p.", "The remaining notes are on the crystal's structure and ground state.", "The gap in r²SCAN is typically 20 to 30% too narrow, by our tests."], "caution": "Some of these results are doubtful; see the notes after them.", "values": {"filled_shells": {"Ba 5p": {"electrons_per_atom": 6.0, "centre_eV": -10.1, "lower_mark_eV": -10.2, "upper_mark_eV": -9.5}, "Cd 4d": {"electrons_per_atom": 9.9, "centre_eV": -5.47, "lower_mark_eV": -6.4, "upper_mark_eV": -3.6}, "Se 4p": {"electrons_per_atom": 1.4, "centre_eV": -4.99, "lower_mark_eV": -6.1, "upper_mark_eV": -3.3}, "O 2p": {"electrons_per_atom": 4.9, "centre_eV": -1.96, "lower_mark_eV": -5.8, "upper_mark_eV": -0.3}}, "shares_within_0.3_eV_of_the_valence_band_top_percent": {"O 2p": 95, "Cd 4d": 3, "Ba 5d": 1, "the rest": 1}, "shares_within_0.3_eV_of_the_conduction_band_bottom_percent": {"O 2p": 26, "Ba 5d": 1, "Se 4p": 1, "the rest": 72}, "shares_of_the_highest_filled_state_percent": {"O 2p": 94, "Cd 4d": 4, "the rest": 1}, "shares_of_the_lowest_empty_state_percent": {"O 2p": 24, "Ba 5d": 1, "the rest": 75}}, "structure": {"cell": {"a": 5.166, "c": 22.858}, "sites": [["Ba", "3a", 0, 0, 0], ["Cd", "3b", 0, 0, 0.5], ["Se", "6c", 0, 0, 0.2477], ["O", "6c", 0, 0, 0.3198], ["O", "18f", 0.0139, 0.3121, 0.7734]], "relaxed_in": "r²SCAN", "starting_structure": "a calculated one from the Alexandria database"}, "ground_state": {"method": "r²SCAN", "program": "our DFT code", "energy_above_hull_meV_per_atom": 21, "magnetic_order": "none"}, "notes_on_the_results": {"notes": ["The highest energy at which Ba 5p holds most of the states is −10.03 eV, and the next band begins 0.50 eV above that.", "The rest of the states lies in shells that aren't named, such as most elements' outer s, or in no orbital, as between the atoms. At the conduction-band bottom it is so large that the named shells are a poor description. Most metals' empty p shells aren't projected on, so their neighbours' counts and shares take in part of that weight."]}, "run_times": {"this_property": ["Our DFT code, r²SCAN single point with density of states, 2 runs (12 atoms, 6×6×6 k-mesh, 13×13×13 k-mesh for the density of states): 26 to 35 s each on 16 vCPUs (Intel Xeon).", "Of these, the runs added for the analysis of the shells (methods run: r²SCAN) used 9.3 vCPU-minutes.", "Of these, the runs added for the analysis of the band edges (methods run: r²SCAN) used 6.9 vCPU-minutes.", "A calculation may also rest on runs that weren't added for it."]}}